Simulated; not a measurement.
{"formula": "CaAl2S4", "space_group": "Fddd", "property": "infrared spectrum", "method": {"name": "r²SCAN, from the harmonic vibrations at Γ and the Born charges", "program": "dft", "known_error": "In our tests of r²SCAN on 200 measured infrared and Raman lines of 41 crystals, half of the frequencies were within 1.6% and nine in ten within 7%, soft ones worst, but no intensity was compared with a measurement."}, "notes": ["By symmetry, the optical modes are 19Ag + 21B1g + 22B2g + 22B3g, seen in Raman spectra alone; 20B1u + 21B2u + 21B3u, seen in infrared spectra alone; and 19Au, seen in neither.", "Only a few kinds of bond are examined in naming a mode's motion, so it may also stretch others.", "The lines are at their harmonic, transverse frequencies. Stability away from Γ wasn't calculated. Intensities are areas, averaged over directions and for a mole of the formula as it's written. A relative one has the largest as 100, and is null where symmetry forbids the line. Brackets give the direction of the field that is absorbed. Only the main shares of the kinetic energy are given.", "The remaining notes are on the crystal's structure and ground state.", "The gap in r²SCAN is typically 20 to 30% too narrow, by our tests."], "structure": {"origin_choice": 2, "cell": {"a": 12.084, "b": 20.072, "c": 20.233}, "sites": [["Ca", "8a", 0.125, 0.125, 0.125], ["Ca", "8b", 0.125, 0.125, 0.625], ["Ca", "16g", 0.125, 0.125, 0.3731], ["Al", "32h", 0.0841, 0.3038, 0.2499], ["Al", "32h", 0.1228, 0.2615, 0.7505], ["S", "32h", 0.001, 0.0002, 0.9155], ["S", "32h", 0.0011, 0.2503, 0.6661], ["S", "32h", 0.004, 0.3445, 0.4988], ["S", "32h", 0.0146, 0.079, 0.7509]], "relaxed_in": "r²SCAN", "starting_structure": "a calculated one from the Materials Project"}, "values": {"infrared_active_lines": 62, "strongest_line_cm-1": 458, "its_intensity_km_per_mol": 779, "total_intensity_km_per_mol": 3277, "highest_polar_longitudinal_frequency_cm-1": 530, "lines": [{"frequency_cm-1": 68, "symmetry": "B3u (∥ a)", "relative_intensity": 0, "raman_active": false, "kinetic_energy": "S 67%, Al 32%"}, {"frequency_cm-1": 85, "symmetry": "B3g", "relative_intensity": null, "raman_active": true, "kinetic_energy": "S 67%, Al 18%"}, {"frequency_cm-1": 86, "symmetry": "B2g", "relative_intensity": null, "raman_active": true, "kinetic_energy": "S 68%, Al 19%"}, {"frequency_cm-1": 87, "symmetry": "B1g", "relative_intensity": null, "raman_active": true, "kinetic_energy": "S 63%, Ca 30%"}, {"frequency_cm-1": 87, "symmetry": "Ag", "relative_intensity": null, "raman_active": true, "kinetic_energy": "S 84%"}, {"frequency_cm-1": 93, "symmetry": "B3u (∥ a)", "relative_intensity": 0, "raman_active": false, "kinetic_energy": "S 57%, Al 27%, Ca 16%"}, {"frequency_cm-1": 93, "symmetry": "B2u (∥ b)", "relative_intensity": 0, "raman_active": false, "kinetic_energy": "S 63%, Al 32%"}, {"frequency_cm-1": 94, "symmetry": "B1u (∥ c)", "relative_intensity": 0, "raman_active": false, "kinetic_energy": "S 54%, Al 28%, Ca 18%"}, {"frequency_cm-1": 98, "symmetry": "Au", "relative_intensity": null, "raman_active": false, "kinetic_energy": "S 47%, Ca 29%, Al 24%"}, {"frequency_cm-1": 100, "symmetry": "B3g", "relative_intensity": null, "raman_active": true, "kinetic_energy": "Ca 82%"}, {"frequency_cm-1": 101, "symmetry": "B2u (∥ b)", "relative_intensity": 0, "raman_active": false, "kinetic_energy": "S 46%, Al 28%, Ca 26%"}, {"frequency_cm-1": 101, "symmetry": "B1g", "relative_intensity": null, "raman_active": true, "kinetic_energy": "S 53%, Ca 37%"}, {"frequency_cm-1": 101, "symmetry": "B3u (∥ a)", "relative_intensity": 0, "raman_active": false, "kinetic_energy": "S 49%, Al 27%, Ca 24%"}, {"frequency_cm-1": 103, "symmetry": "B3g", "relative_intensity": null, "raman_active": true, "kinetic_energy": "Ca 65%, S 27%"}, {"frequency_cm-1": 105, "symmetry": "B2g", "relative_intensity": null, "raman_active": true, "kinetic_energy": "Ca 72%, S 23%"}, {"frequency_cm-1": 105, "symmetry": "B2u (∥ b)", "relative_intensity": 0, "raman_active": false, "kinetic_energy": "Ca 71%, S 19%"}, {"frequency_cm-1": 106, "symmetry": "B1u (∥ c)", "relative_intensity": 0, "raman_active": false, "kinetic_energy": "S 58%, Al 35%"}, {"frequency_cm-1": 106, "symmetry": "B3u (∥ a)", "relative_intensity": 0, "raman_active": false, "kinetic_energy": "Ca 73%, S 21%"}, {"frequency_cm-1": 107, "symmetry": "B2g", "relative_intensity": null, "raman_active": true, "kinetic_energy": "Ca 84%, S 15%"}, {"frequency_cm-1": 107, "symmetry": "Ag", "relative_intensity": null, "raman_active": true, "kinetic_energy": "S 65%, Ca 26%"}, {"frequency_cm-1": 108, "symmetry": "B2u (∥ b)", "relative_intensity": 0, "raman_active": false, "kinetic_energy": "Ca 48%, S 29%, Al 23%"}, {"frequency_cm-1": 110, "symmetry": "B3g", "relative_intensity": null, "raman_active": true, "kinetic_energy": "Ca 73%, S 17%"}, {"frequency_cm-1": 112, "symmetry": "B1u (∥ c)", "relative_intensity": 0, "raman_active": false, "kinetic_energy": "S 48%, Ca 28%, Al 24%"}, {"frequency_cm-1": 114, "symmetry": "Au", "relative_intensity": null, "raman_active": false, "kinetic_energy": "S 55%, Al 29%, Ca 16%"}, {"frequency_cm-1": 117, "symmetry": "B2u (∥ b)", "relative_intensity": 6, "raman_active": false, "kinetic_energy": "Ca 47%, S 40%"}, {"frequency_cm-1": 118, "symmetry": "B3u (∥ a)", "relative_intensity": 0, "raman_active": false, "kinetic_energy": "Ca 78%, S 20%"}, {"frequency_cm-1": 121, "symmetry": "Au", "relative_intensity": null, "raman_active": false, "kinetic_energy": "S 60%, Al 40%"}, {"frequency_cm-1": 126, "symmetry": "B3u (∥ a)", "relative_intensity": 2, "raman_active": false, "kinetic_energy": "Ca 45%, S 42%"}, {"frequency_cm-1": 128, "symmetry": "B1u (∥ c)", "relative_intensity": 0, "raman_active": false, "kinetic_energy": "Ca 46%, S 34%, Al 20%"}, {"frequency_cm-1": 131, "symmetry": "Au", "relative_intensity": null, "raman_active": false, "kinetic_energy": "S 58%, Al 41%"}, {"frequency_cm-1": 132, "symmetry": "B1g", "relative_intensity": null, "raman_active": true, "kinetic_energy": "S 54%, Al 41%"}, {"frequency_cm-1": 132, "symmetry": "B3u (∥ a)", "relative_intensity": 9, "raman_active": false, "kinetic_energy": "Ca 56%, S 30%"}, {"frequency_cm-1": 134, "symmetry": "Ag", "relative_intensity": null, "raman_active": true, "kinetic_energy": "S 54%, Al 41%"}, {"frequency_cm-1": 135, "symmetry": "B3g", "relative_intensity": null, "raman_active": true, "kinetic_energy": "S 47%, Ca 45%"}, {"frequency_cm-1": 135, "symmetry": "B1g", "relative_intensity": null, "raman_active": true, "kinetic_energy": "S 45%, Ca 39%, Al 16%"}, {"frequency_cm-1": 136, "symmetry": "B2g", "relative_intensity": null, "raman_active": true, "kinetic_energy": "Ca 52%, S 33%"}, {"frequency_cm-1": 138, "symmetry": "B2g", "relative_intensity": null, "raman_active": true, "kinetic_energy": "S 80%, Ca 16%"}, {"frequency_cm-1": 142, "symmetry": "B3g", "relative_intensity": null, "raman_active": true, "kinetic_energy": "S 69%, Ca 25%"}, {"frequency_cm-1": 143, "symmetry": "Ag", "relative_intensity": null, "raman_active": true, "kinetic_energy": "S 42%, Ca 37%, Al 20%"}, {"frequency_cm-1": 143, "symmetry": "B1g", "relative_intensity": null, "raman_active": true, "kinetic_energy": "S 57%, Ca 28%"}, {"frequency_cm-1": 144, "symmetry": "B2u (∥ b)", "relative_intensity": 12, "raman_active": false, "kinetic_energy": "Ca 68%, S 24%"}, {"frequency_cm-1": 144, "symmetry": "B2g", "relative_intensity": null, "raman_active": true, "kinetic_energy": "Ca 59%, S 22%, Al 19%"}, {"frequency_cm-1": 145, "symmetry": "B2u (∥ b)", "relative_intensity": 3, "raman_active": false, "kinetic_energy": "S 58%, Ca 31%"}, {"frequency_cm-1": 148, "symmetry": "B3g", "relative_intensity": null, "raman_active": true, "kinetic_energy": "S 63%, Al 22%, Ca 15%"}, {"frequency_cm-1": 149, "symmetry": "B1u (∥ c)", "relative_intensity": 17, "raman_active": false, "kinetic_energy": "Ca 62%, S 25%"}, {"frequency_cm-1": 150, "symmetry": "B3u (∥ a)", "relative_intensity": 0, "raman_active": false, "kinetic_energy": "Ca 48%, S 46%"}, {"frequency_cm-1": 151, "symmetry": "B1u (∥ c)", "relative_intensity": 0, "raman_active": false, "kinetic_energy": "S 62%, Al 23%, Ca 15%"}, {"frequency_cm-1": 151, "symmetry": "Au", "relative_intensity": null, "raman_active": false, "kinetic_energy": "S 61%, Al 30%"}, {"frequency_cm-1": 153, "symmetry": "B1u (∥ c)", "relative_intensity": 3, "raman_active": false, "kinetic_energy": "S 60%, Ca 27%"}, {"frequency_cm-1": 156, "symmetry": "B2u (∥ b)", "relative_intensity": 0, "raman_active": false, "kinetic_energy": "S 65%, Ca 24%"}, {"frequency_cm-1": 157, "symmetry": "Au", "relative_intensity": null, "raman_active": false, "kinetic_energy": "S 69%, Al 23%"}, {"frequency_cm-1": 161, "symmetry": "B1g", "relative_intensity": null, "raman_active": true, "kinetic_energy": "S 83%"}, {"frequency_cm-1": 162, "symmetry": "B2g", "relative_intensity": null, "raman_active": true, "kinetic_energy": "S 57%, Al 26%, Ca 17%"}, {"frequency_cm-1": 164, "symmetry": "Ag", "relative_intensity": null, "raman_active": true, "kinetic_energy": "S 81%"}, {"frequency_cm-1": 165, "symmetry": "B3u (∥ a)", "relative_intensity": 3, "raman_active": false, "kinetic_energy": "S 71%, Ca 18%"}, {"frequency_cm-1": 166, "symmetry": "B1g", "relative_intensity": null, "raman_active": true, "kinetic_energy": "S 62%, Ca 23%"}, {"frequency_cm-1": 166, "symmetry": "B3g", "relative_intensity": null, "raman_active": true, "kinetic_energy": "S 81%"}, {"frequency_cm-1": 167, "symmetry": "Au", "relative_intensity": null, "raman_active": false, "kinetic_energy": "S 80%, Al 20%"}, {"frequency_cm-1": 169, "symmetry": "B3g", "relative_intensity": null, "raman_active": true, "kinetic_energy": "S 53%, Al 31%, Ca 16%"}, {"frequency_cm-1": 169, "symmetry": "B2u (∥ b)", "relative_intensity": 0, "raman_active": false, "kinetic_energy": "S 73%, Ca 17%"}, {"frequency_cm-1": 174, "symmetry": "B1u (∥ c)", "relative_intensity": 0, "raman_active": false, "kinetic_energy": "S 66%, Ca 20%"}, {"frequency_cm-1": 175, "symmetry": "B2g", "relative_intensity": null, "raman_active": true, "kinetic_energy": "S 67%, Ca 17%, Al 16%"}, {"frequency_cm-1": 176, "symmetry": "B2u (∥ b)", "relative_intensity": 0, "raman_active": false, "kinetic_energy": "S 63%, Ca 27%"}, {"frequency_cm-1": 176, "symmetry": "B1u (∥ c)", "relative_intensity": 0, "raman_active": false, "kinetic_energy": "S 67%, Ca 31%"}, {"frequency_cm-1": 177, "symmetry": "Au", "relative_intensity": null, "raman_active": false, "kinetic_energy": "S 66%, Ca 32%"}, {"frequency_cm-1": 178, "symmetry": "B3g", "relative_intensity": null, "raman_active": true, "kinetic_energy": "S 38%, Ca 38%, Al 24%"}, {"frequency_cm-1": 183, "symmetry": "B2g", "relative_intensity": null, "raman_active": true, "kinetic_energy": "S 76%, Ca 17%"}, {"frequency_cm-1": 185, "symmetry": "B3u (∥ a)", "relative_intensity": 0, "raman_active": false, "kinetic_energy": "S 75%"}, {"frequency_cm-1": 186, "symmetry": "B1g", "relative_intensity": null, "raman_active": true, "kinetic_energy": "Ca 94%"}, {"frequency_cm-1": 187, "symmetry": "B2u (∥ b)", "relative_intensity": 0, "raman_active": false, "kinetic_energy": "S 78%"}, {"frequency_cm-1": 188, "symmetry": "Ag", "relative_intensity": null, "raman_active": true, "kinetic_energy": "S 79%, Al 20%"}, {"frequency_cm-1": 190, "symmetry": "B2g", "relative_intensity": null, "raman_active": true, "kinetic_energy": "Ca 44%, S 40%, Al 16%"}, {"frequency_cm-1": 192, "symmetry": "B3g", "relative_intensity": null, "raman_active": true, "kinetic_energy": "S 84%"}, {"frequency_cm-1": 193, "symmetry": "Au", "relative_intensity": null, "raman_active": false, "kinetic_energy": "S 98%"}, {"frequency_cm-1": 193, "symmetry": "B2g", "relative_intensity": null, "raman_active": true, "kinetic_energy": "S 72%, Al 26%"}, {"frequency_cm-1": 194, "symmetry": "B3u (∥ a)", "relative_intensity": 0, "raman_active": false, "kinetic_energy": "S 83%"}, {"frequency_cm-1": 203, "symmetry": "B1g", "relative_intensity": null, "raman_active": true, "kinetic_energy": "S 68%, Al 24%"}, {"frequency_cm-1": 204, "symmetry": "B1u (∥ c)", "relative_intensity": 21, "raman_active": false, "kinetic_energy": "S 84%"}, {"frequency_cm-1": 204, "symmetry": "Ag", "relative_intensity": null, "raman_active": true, "kinetic_energy": "S 65%, Al 28%"}, {"frequency_cm-1": 207, "symmetry": "B1g", "relative_intensity": null, "raman_active": true, "kinetic_energy": "S 74%, Al 18%"}, {"frequency_cm-1": 210, "symmetry": "B3g", "relative_intensity": null, "raman_active": true, "kinetic_energy": "S 75%, Al 23%"}, {"frequency_cm-1": 212, "symmetry": "B2g", "relative_intensity": null, "raman_active": true, "kinetic_energy": "S 76%, Al 23%"}, {"frequency_cm-1": 214, "symmetry": "B1g", "relative_intensity": null, "raman_active": true, "kinetic_energy": "S 76%"}, {"frequency_cm-1": 215, "symmetry": "Ag", "relative_intensity": null, "raman_active": true, "kinetic_energy": "S 73%, Al 18%"}, {"frequency_cm-1": 218, "symmetry": "B1u (∥ c)", "relative_intensity": 0, "raman_active": false, "kinetic_energy": "S 80%"}, {"frequency_cm-1": 219, "symmetry": "Au", "relative_intensity": null, "raman_active": false, "kinetic_energy": "S 90%"}, {"frequency_cm-1": 224, "symmetry": "Ag", "relative_intensity": null, "raman_active": true, "kinetic_energy": "S 85%"}, {"frequency_cm-1": 225, "symmetry": "B2g", "relative_intensity": null, "raman_active": true, "kinetic_energy": "S 68%, Al 31%"}, {"frequency_cm-1": 225, "symmetry": "Au", "relative_intensity": null, "raman_active": false, "kinetic_energy": "S 86%"}, {"frequency_cm-1": 226, "symmetry": "B3u (∥ a)", "relative_intensity": 0, "raman_active": false, "kinetic_energy": "S 79%, Al 20%"}, {"frequency_cm-1": 226, "symmetry": "B1u (∥ c)", "relative_intensity": 0, "raman_active": false, "kinetic_energy": "S 79%"}, {"frequency_cm-1": 229, "symmetry": "B3g", "relative_intensity": null, "raman_active": true, "kinetic_energy": "S 71%, Al 26%"}, {"frequency_cm-1": 230, "symmetry": "B2g", "relative_intensity": null, "raman_active": true, "kinetic_energy": "S 71%, Al 26%"}, {"frequency_cm-1": 231, "symmetry": "B2u (∥ b)", "relative_intensity": 0, "raman_active": false, "kinetic_energy": "S 78%, Al 21%"}, {"frequency_cm-1": 231, "symmetry": "B3g", "relative_intensity": null, "raman_active": true, "kinetic_energy": "S 72%, Al 22%"}, {"frequency_cm-1": 235, "symmetry": "B3u (∥ a)", "relative_intensity": 7, "raman_active": false, "kinetic_energy": "S 75%, Al 23%"}, {"frequency_cm-1": 239, "symmetry": "B2u (∥ b)", "relative_intensity": 23, "raman_active": false, "kinetic_energy": "S 76%, Al 22%"}, {"frequency_cm-1": 245, "symmetry": "Ag", "relative_intensity": null, "raman_active": true, "kinetic_energy": "S 56%, Al 44%"}, {"frequency_cm-1": 246, "symmetry": "B1g", "relative_intensity": null, "raman_active": true, "kinetic_energy": "S 54%, Al 45%"}, {"frequency_cm-1": 253, "symmetry": "B1g", "relative_intensity": null, "raman_active": true, "kinetic_energy": "S 68%, Al 30%"}, {"frequency_cm-1": 253, "symmetry": "Ag", "relative_intensity": null, "raman_active": true, "kinetic_energy": "S 64%, Al 36%"}, {"frequency_cm-1": 292, "symmetry": "B3u (∥ a)", "relative_intensity": 1, "raman_active": false, "kinetic_energy": "S 93%"}, {"frequency_cm-1": 292, "symmetry": "B2u (∥ b)", "relative_intensity": 3, "raman_active": false, "kinetic_energy": "S 93%"}, {"frequency_cm-1": 326, "symmetry": "B1u (∥ c)", "relative_intensity": 0, "raman_active": false, "kinetic_energy": "S 88%"}, {"frequency_cm-1": 327, "symmetry": "B1u (∥ c)", "relative_intensity": 0, "raman_active": false, "kinetic_energy": "S 87%"}, {"frequency_cm-1": 327, "symmetry": "Au", "relative_intensity": null, "raman_active": false, "kinetic_energy": "S 87%"}, {"frequency_cm-1": 333, "symmetry": "B1g", "relative_intensity": null, "raman_active": true, "kinetic_energy": "S 85%"}, {"frequency_cm-1": 336, "symmetry": "Ag", "relative_intensity": null, "raman_active": true, "kinetic_energy": "S 84%, Al 16%"}, {"frequency_cm-1": 337, "symmetry": "B3u (∥ a)", "relative_intensity": 7, "raman_active": false, "kinetic_energy": "S 84%, Al 16%", "motion": "stretches Al–S"}, {"frequency_cm-1": 338, "symmetry": "Au", "relative_intensity": null, "raman_active": false, "kinetic_energy": "S 90%"}, {"frequency_cm-1": 348, "symmetry": "B2u (∥ b)", "relative_intensity": 3, "raman_active": false, "kinetic_energy": "S 88%", "motion": "stretches Al–S"}, {"frequency_cm-1": 357, "symmetry": "B2g", "relative_intensity": null, "raman_active": true, "kinetic_energy": "S 85%, Al 15%", "motion": "stretches Al–S"}, {"frequency_cm-1": 357, "symmetry": "B3g", "relative_intensity": null, "raman_active": true, "kinetic_energy": "S 87%"}, {"frequency_cm-1": 358, "symmetry": "B3g", "relative_intensity": null, "raman_active": true, "kinetic_energy": "S 87%", "motion": "stretches Al–S"}, {"frequency_cm-1": 361, "symmetry": "B2g", "relative_intensity": null, "raman_active": true, "kinetic_energy": "S 90%"}, {"frequency_cm-1": 365, "symmetry": "B3g", "relative_intensity": null, "raman_active": true, "kinetic_energy": "Al 57%, S 43%", "motion": "stretches Al–S"}, {"frequency_cm-1": 366, "symmetry": "B1g", "relative_intensity": null, "raman_active": true, "kinetic_energy": "Al 56%, S 44%", "motion": "stretches Al–S"}, {"frequency_cm-1": 368, "symmetry": "B1g", "relative_intensity": null, "raman_active": true, "kinetic_energy": "Al 52%, S 48%", "motion": "stretches Al–S"}, {"frequency_cm-1": 368, "symmetry": "Ag", "relative_intensity": null, "raman_active": true, "kinetic_energy": "S 51%, Al 49%", "motion": "stretches Al–S"}, {"frequency_cm-1": 371, "symmetry": "B2g", "relative_intensity": null, "raman_active": true, "kinetic_energy": "S 51%, Al 49%", "motion": "stretches Al–S"}, {"frequency_cm-1": 371, "symmetry": "B3g", "relative_intensity": null, "raman_active": true, "kinetic_energy": "S 53%, Al 47%", "motion": "stretches Al–S"}, {"frequency_cm-1": 375, "symmetry": "B2g", "relative_intensity": null, "raman_active": true, "kinetic_energy": "S 52%, Al 48%", "motion": "stretches Al–S"}, {"frequency_cm-1": 375, "symmetry": "Ag", "relative_intensity": null, "raman_active": true, "kinetic_energy": "S 51%, Al 49%", "motion": "stretches Al–S"}, {"frequency_cm-1": 382, "symmetry": "B1g", "relative_intensity": null, "raman_active": true, "kinetic_energy": "S 95%", "motion": "stretches Al–S"}, {"frequency_cm-1": 382, "symmetry": "Ag", "relative_intensity": null, "raman_active": true, "kinetic_energy": "S 94%", "motion": "stretches Al–S"}, {"frequency_cm-1": 416, "symmetry": "B2u (∥ b)", "relative_intensity": 13, "raman_active": false, "kinetic_energy": "Al 51%, S 49%", "motion": "stretches Al–S"}, {"frequency_cm-1": 417, "symmetry": "B3u (∥ a)", "relative_intensity": 11, "raman_active": false, "kinetic_energy": "Al 52%, S 48%", "motion": "stretches Al–S"}, {"frequency_cm-1": 418, "symmetry": "B2u (∥ b)", "relative_intensity": 50, "raman_active": false, "kinetic_energy": "Al 54%, S 45%", "motion": "stretches Al–S"}, {"frequency_cm-1": 418, "symmetry": "B3u (∥ a)", "relative_intensity": 17, "raman_active": false, "kinetic_energy": "Al 54%, S 46%", "motion": "stretches Al–S"}, {"frequency_cm-1": 424, "symmetry": "B1g", "relative_intensity": null, "raman_active": true, "kinetic_energy": "Al 57%, S 43%", "motion": "stretches Al–S"}, {"frequency_cm-1": 424, "symmetry": "Ag", "relative_intensity": null, "raman_active": true, "kinetic_energy": "Al 57%, S 43%", "motion": "stretches Al–S"}, {"frequency_cm-1": 427, "symmetry": "Ag", "relative_intensity": null, "raman_active": true, "kinetic_energy": "S 56%, Al 44%", "motion": "stretches Al–S"}, {"frequency_cm-1": 430, "symmetry": "B1g", "relative_intensity": null, "raman_active": true, "kinetic_energy": "S 57%, Al 43%", "motion": "stretches Al–S"}, {"frequency_cm-1": 434, "symmetry": "B1u (∥ c)", "relative_intensity": 1, "raman_active": false, "kinetic_energy": "Al 54%, S 45%", "motion": "stretches Al–S"}, {"frequency_cm-1": 435, "symmetry": "Au", "relative_intensity": null, "raman_active": false, "kinetic_energy": "Al 53%, S 47%", "motion": "stretches Al–S"}, {"frequency_cm-1": 439, "symmetry": "B3g", "relative_intensity": null, "raman_active": true, "kinetic_energy": "Al 55%, S 45%", "motion": "stretches Al–S"}, {"frequency_cm-1": 439, "symmetry": "B1u (∥ c)", "relative_intensity": 2, "raman_active": false, "kinetic_energy": "Al 55%, S 44%", "motion": "stretches Al–S"}, {"frequency_cm-1": 440, "symmetry": "Au", "relative_intensity": null, "raman_active": false, "kinetic_energy": "Al 53%, S 47%", "motion": "stretches Al–S"}, {"frequency_cm-1": 443, "symmetry": "B2g", "relative_intensity": null, "raman_active": true, "kinetic_energy": "Al 54%, S 45%", "motion": "stretches Al–S"}, {"frequency_cm-1": 445, "symmetry": "B1u (∥ c)", "relative_intensity": 58, "raman_active": false, "kinetic_energy": "Al 57%, S 43%", "motion": "stretches Al–S"}, {"frequency_cm-1": 446, "symmetry": "B3g", "relative_intensity": null, "raman_active": true, "kinetic_energy": "Al 50%, S 49%", "motion": "stretches Al–S"}, {"frequency_cm-1": 446, "symmetry": "B3u (∥ a)", "relative_intensity": 1, "raman_active": false, "kinetic_energy": "Al 59%, S 41%", "motion": "stretches Al–S"}, {"frequency_cm-1": 447, "symmetry": "B2g", "relative_intensity": null, "raman_active": true, "kinetic_energy": "Al 57%, S 42%", "motion": "stretches Al–S"}, {"frequency_cm-1": 458, "symmetry": "B3u (∥ a)", "relative_intensity": 100, "raman_active": false, "kinetic_energy": "Al 63%, S 37%", "motion": "stretches Al–S"}, {"frequency_cm-1": 458, "symmetry": "B2u (∥ b)", "relative_intensity": 15, "raman_active": false, "kinetic_energy": "Al 64%, S 36%", "motion": "stretches Al–S"}, {"frequency_cm-1": 465, "symmetry": "Au", "relative_intensity": null, "raman_active": false, "kinetic_energy": "Al 59%, S 41%", "motion": "stretches Al–S"}, {"frequency_cm-1": 465, "symmetry": "B2u (∥ b)", "relative_intensity": 22, "raman_active": false, "kinetic_energy": "Al 58%, S 42%", "motion": "stretches Al–S"}, {"frequency_cm-1": 465, "symmetry": "B3u (∥ a)", "relative_intensity": 0, "raman_active": false, "kinetic_energy": "Al 59%, S 41%", "motion": "stretches Al–S"}, {"frequency_cm-1": 468, "symmetry": "B1u (∥ c)", "relative_intensity": 3, "raman_active": false, "kinetic_energy": "Al 59%, S 41%", "motion": "stretches Al–S"}, {"frequency_cm-1": 478, "symmetry": "B2u (∥ b)", "relative_intensity": 0, "raman_active": false, "kinetic_energy": "Al 61%, S 38%", "motion": "stretches Al–S"}, {"frequency_cm-1": 479, "symmetry": "B3u (∥ a)", "relative_intensity": 1, "raman_active": false, "kinetic_energy": "Al 61%, S 38%", "motion": "stretches Al–S"}, {"frequency_cm-1": 484, "symmetry": "B1u (∥ c)", "relative_intensity": 0, "raman_active": false, "kinetic_energy": "Al 61%, S 38%", "motion": "stretches Al–S"}, {"frequency_cm-1": 486, "symmetry": "Au", "relative_intensity": null, "raman_active": false, "kinetic_energy": "Al 62%, S 38%", "motion": "stretches Al–S"}, {"frequency_cm-1": 487, "symmetry": "B1u (∥ c)", "relative_intensity": 0, "raman_active": false, "kinetic_energy": "Al 63%, S 37%", "motion": "stretches Al–S"}, {"frequency_cm-1": 489, "symmetry": "Au", "relative_intensity": null, "raman_active": false, "kinetic_energy": "Al 60%, S 40%", "motion": "stretches Al–S"}, {"frequency_cm-1": 490, "symmetry": "B2u (∥ b)", "relative_intensity": 0, "raman_active": false, "kinetic_energy": "Al 59%, S 39%", "motion": "stretches Al–S"}, {"frequency_cm-1": 492, "symmetry": "Au", "relative_intensity": null, "raman_active": false, "kinetic_energy": "Al 60%, S 40%", "motion": "stretches Al–S"}, {"frequency_cm-1": 500, "symmetry": "Ag", "relative_intensity": null, "raman_active": true, "kinetic_energy": "Al 62%, S 38%", "motion": "stretches Al–S"}, {"frequency_cm-1": 504, "symmetry": "B1g", "relative_intensity": null, "raman_active": true, "kinetic_energy": "Al 67%, S 32%", "motion": "stretches Al–S"}, {"frequency_cm-1": 508, "symmetry": "B3g", "relative_intensity": null, "raman_active": true, "kinetic_energy": "Al 69%, S 31%", "motion": "stretches Al–S"}, {"frequency_cm-1": 508, "symmetry": "B2g", "relative_intensity": null, "raman_active": true, "kinetic_energy": "Al 68%, S 32%", "motion": "stretches Al–S"}, {"frequency_cm-1": 510, "symmetry": "B3g", "relative_intensity": null, "raman_active": true, "kinetic_energy": "Al 73%, S 26%", "motion": "stretches Al–S"}, {"frequency_cm-1": 514, "symmetry": "B2g", "relative_intensity": null, "raman_active": true, "kinetic_energy": "Al 64%, S 35%", "motion": "stretches Al–S"}, {"frequency_cm-1": 529, "symmetry": "Ag", "relative_intensity": null, "raman_active": true, "kinetic_energy": "Al 65%, S 34%", "motion": "stretches Al–S"}, {"frequency_cm-1": 529, "symmetry": "B1g", "relative_intensity": null, "raman_active": true, "kinetic_energy": "Al 65%, S 34%", "motion": "stretches Al–S"}]}, "ground_state": {"method": "r²SCAN", "program": "dft", "energy_above_hull_meV_per_atom": 0, "magnetic_order": "none"}, "notes_on_the_results": {"notes": ["The Born charges, as means over directions and each element's atoms, are 2.56 for Ca, 2.52 for Al and −1.90 for S. A line's dipole needn't follow from the mean Born charges, since their principal values run from 1.80 to 3.05 for Al and from −2.61 to −1.42 for S."]}, "run_times": {"this_property": ["r²SCAN DFPT Γ-point phonons, permittivity and Born charges with their ground state (56 atoms, 2×2×2 k-mesh, further k-points of its own for the field's response): 8 s on one H100 GPU."]}}